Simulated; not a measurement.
{"formula": "SrCuIrO6", "space_group": "C2", "property": "electric field gradients and quadrupole couplings", "method": {"name": "r²SCAN", "program": "dft", "known_error": "These runs use the DFT code's usual PAW data, as the ground state did."}, "notes": ["The gradients are for atoms at rest. Vzz is the tensor's principal value of largest size. A coupling is the size of eQVzz/h, for the isotope's tabulated quadrupole moment Q (Stone, IAEA, INDC(NDS)-0833, 2021). A site's number counts its element's sites in the structure's order.", "Spin–orbit coupling is left out, which can move the gradients at and beside Ir. In our tests it moved some heavy elements' by next to nothing, and Bi's in Bi₂Se₃ by over half.", "The gradients are those of the magnetic state, whose order, uneven filling of the orbitals or slight distortion can give a site a gradient or an asymmetry that the structure's symmetry forbids. Where it makes a site's atoms differ, the largest is given. An NQR line leaves out the hyperfine field of that order, which would split it.", "The gradient at Ir depends on how its open d shell is filled, which spin–orbit coupling, left out here, can change. In our tests on four salts of Fe with nearly degenerate d orbitals, the splittings were mostly 1.6 to 3 times too large.", "The remaining notes are on the crystal's structure and ground state.", "r²SCAN binds monovalent Cu in oxides too weakly against divalent Cu and the metal, by about 0.1 eV for each Cu atom in our test against measurement. So it makes Cu₂O unstable against CuO and Cu, though the real one is stable.", "The magnetic orders were compared without spin–orbit coupling, which is strong on Ir, and can change which is lowest.", "r²SCAN can choose the wrong magnetic order, or give one to a crystal that really has none."], "caution": "Some of these results are doubtful; see the notes after them.", "structure": {"cell": {"a": 5.431, "b": 8.54, "c": 5.273, "beta": 94.79}, "sites": [["Sr", "2a", 0, 0, 0], ["Cu", "2b", 0, 0.6964, 0.5], ["Ir", "2b", 0, 0.3525, 0.5], ["O", "4c", 0.123, 0.5351, 0.6957], ["O", "4c", 0.158, 0.2349, 0.7426], ["O", "4c", 0.1948, 0.8456, 0.673]], "relaxed_in": "r²SCAN", "starting_structure": "a calculated one from the Alexandria database"}, "values": {"sites": {"Sr": {"Vzz_1e21_V_per_m2": -3.91, "asymmetry": 0.77, "isotope": "87Sr", "quadrupole_coupling_size_MHz": 28.8, "highest_NQR_line_MHz": 4.57}, "Cu": {"Vzz_1e21_V_per_m2": -15.3, "asymmetry": 0.06, "isotope": "63Cu", "quadrupole_coupling_size_MHz": 81.2, "highest_NQR_line_MHz": 40.6}, "Ir": {"Vzz_1e21_V_per_m2": 23.5, "asymmetry": 0.33, "Vzz_axis": "along b", "isotope": "191Ir", "quadrupole_coupling_size_MHz": 464, "highest_NQR_line_MHz": 236}, "O1": {"Vzz_1e21_V_per_m2": -8.5, "asymmetry": 0.42, "isotope": "17O", "quadrupole_coupling_size_MHz": 5.26, "highest_NQR_line_MHz": 1.53}, "O2": {"Vzz_1e21_V_per_m2": 7.41, "asymmetry": 0.92, "isotope": "17O", "quadrupole_coupling_size_MHz": 4.59, "highest_NQR_line_MHz": 1.23}, "O3": {"Vzz_1e21_V_per_m2": -10.3, "asymmetry": 0.82, "isotope": "17O", "quadrupole_coupling_size_MHz": 6.37, "highest_NQR_line_MHz": 1.74}}}, "ground_state": {"method": "r²SCAN", "program": "dft", "energy_above_hull_meV_per_atom": 83, "magnetic_order": "antiferromagnetic"}, "notes_on_the_results": {"notes": ["By Löwdin's projections in the DFT code, Ir's d orbitals hold 6.46 electrons, and dxy + dx²−y² − (dxz + dyz)/2 − dz² is +0.12, with z along the axis of Vzz. These counts move charge from anions to cations, so they compare only between sites with like neighbours, and to about 0.03 electron. A positive imbalance makes Vzz more positive, but uneven p orbitals, which aren't counted, often outweigh it.", "The gradient at Ir is less sure than the known error says.", "Where the asymmetry is near 1, Vzz's sign and axis say little.", "The remaining notes are on the crystal's structure and ground state.", "Without a U, the gap in r²SCAN of a compound with moments on an open d shell can be several times too narrow.", "We don't give the band gap with spin–orbit coupling, which is in doubt."]}, "run_times": {"this_property": ["r²SCAN single point with electric field gradients (18 atoms, 150 k-points, spin-polarised): 70 s on 16 vCPUs (Intel Xeon).", "r²SCAN single point (18 atoms, 150 k-points, spin-polarised): 1.8 min on 16 vCPUs (AMD EPYC).", "Together these used 47 vCPU-minutes."]}}